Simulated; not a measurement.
{"formula": "YMg9Zn3", "space_group": "C2/m", "property": "orbital make-up of the electronic states", "method": {"name": "r²SCAN, with Löwdin's projections of the states", "program": "our DFT code", "known_error": "In our tests on 61 crystals, our DFT code and VASP agreed within 0.05 eV on a centre and 1 point on a share nine times in ten, but another choice of orbitals often changes a share by 10 to 60% of itself, and typically moves a centre by 0.1 eV, or by 0.3 for an early metal's d and 0.7 for a metal's p."}, "notes": ["Our DFT code projects the states on free atoms' orbitals, made orthogonal by Löwdin's method, and our own script averages over energy, so counts and shares are approximate.", "A shell's centre is the mean energy of the middle 80% of its filled states, over all its element's atoms, and its marks are the means around their 10% and 90% points. Its count includes its share of the bonds, so a formally empty shell has one too.", "In our tests against measurement (in arXiv:1505.05245 and arXiv:2007.11150), r²SCAN put the d states of Zn and Cd 1.6 to 3.2 eV too high.", "Energies are from the Fermi level, and states are counted down to −17 eV. A shell may have gaps between its marks, so its centre is a mean and needn't be a level. Weight in a distant band can pull a mark far out, and the centre too.", "Densities of states are of both spins, and are converged to about 5%, except beside narrow peaks and in dips. Those at the Fermi level are averaged over about 0.1 eV, so beside a steep edge they take in its tail.", "The d shell of Y is wide enough to take in part of the neighbours' states, so its weight in the filled states and at the Fermi level can be too high."], "caution": "Some of these results are doubtful; see the notes after them.", "values": {"filled_shells": {"Y 4d": {"electrons_per_atom": 2.9, "centre_eV": -1.3, "lower_mark_eV": -3.8, "upper_mark_eV": -0.2}, "Zn 3d": {"electrons_per_atom": 10.0, "centre_eV": -7.56, "lower_mark_eV": -7.8, "upper_mark_eV": -7.4}}, "states_at_the_fermi_level_per_eV_per_atom": 0.3, "mean_states_per_eV_per_atom_in_ranges_from_the_fermi_level": {"−1.5 to 0 eV": 0.42, "−0.3 to 0 eV": 0.32, "0 to 0.3 eV": 0.31, "0 to 1.5 eV": 0.39}, "shares_at_the_fermi_level_percent": {"Y 4d": 25, "the rest": 75}, "states_at_the_fermi_level_per_eV_per_atom_of_its_element": {"Y 4d": 0.99, "Zn 3d": 0.004}}, "structure": {"cell": {"a": 5.528, "b": 13.921, "c": 7.457, "beta": 110.91}, "sites": [["Y", "2a", 0, 0, 0], ["Mg", "2c", 0, 0, 0.5], ["Mg", "8j", 0.0978, 0.3918, 0.2089], ["Mg", "8j", 0.1716, 0.1771, 0.3412], ["Zn", "2d", 0, 0.5, 0.5], ["Zn", "4e", 0.25, 0.25, 0]], "relaxed_in": "r²SCAN", "starting_structure": "a calculated one from the Alexandria database"}, "ground_state": {"method": "r²SCAN", "program": "our DFT code", "energy_above_hull_meV_per_atom": 18, "magnetic_order": "none"}, "notes_on_the_results": {"notes": ["Within 1.5 eV of the Fermi level the density of states, per eV and atom and averaged over about 0.1 eV, is highest (0.56) at the upper end of that range. Within 1.5 eV of the Fermi level it is lowest (0.30) at the Fermi level.", "The rest of the states lies in shells that aren't named, such as most elements' outer s, or in no orbital, as between the atoms. At the Fermi level it is so large that the named shells are a poor description. Most metals' empty p shells aren't projected on, so their neighbours' counts and shares take in part of that weight."]}, "run_times": {"this_property": ["Our DFT code, r²SCAN single point with density of states (13 atoms, 320 k-points, 1,960-point k-mesh for the density of states): 61 s on 16 vCPUs (AMD EPYC)."]}}